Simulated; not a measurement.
{"material": "ScPd₂Ga on InAlP₂(001)", "family": "metallic compounds on III–V and II–VI semiconductors", "design": {"semiconductor": "InAlP2", "face": "(001)", "contact": "ScPd2Ga"}, "name": "ScPd₂Ga on InAlP₂(001)", "semiconductor": "InAlP2", "semiconductor_face": "(001)", "contact": "ScPd2Ga", "contact_structure": "relaxed from COD 1523491", "contact_space_group": "Fm-3m", "spin": "none, so any magnetic order is left out", "terminating_element": null, "segregated_element": null, "method": "Periodic cells of alternating semiconductor and contact, each with two interfaces and its own orientation of the contact, which takes the strain. The learned potential PET-MAD chose each cell's endings and arrangement. Our DFT code then relaxed all but the semiconductor's middle in r²SCAN (PAW, 480 eV). A barrier joins r²SCAN's Fermi level to the bulk's HSE06 band edges through the electrostatic potential in that middle, with spin–orbit coupling in the valence edge. It and the interface energy are means of the cell's two interfaces. The interface energy is against the bulk semiconductor and the strained contact, whose strain energy is the learned potential's, at the chemical potentials given, which are in the middle of any range that is left free, and against the pure element for any added atoms. That with no reservoir has each cell at the potentials that favour it least, of those that the two crystals allow with the difference between the two mixed elements held as given. A relaxation has settled once its forces are under 0.12 eV/Å and the next step promises under 0.03 eV, or once they are under 0.35 eV/Å and two steps have gained under 0.03 eV.", "check_against_measurements": {"summary": "This method failed its comparison with measurements on such contacts. Against 47 published barriers of cleanly laid contacts on III–V crystals, nearly all pure metals and two on an antimony-covered face, it was 0.30 eV off (root mean square), and 0.19 eV too low on average. The difference between two contacts on one crystal was 0.22 eV off, which is worse than the 0.17 eV of predicting none, though the difference between two semiconductors under one metal did beat that. These compounds, the ordered alloys and interface energies are unchecked. So these values are this method's, and aren't known to be a real contact's.", "properties": {}}, "notes": ["every interface is clean and at 0 K; the search lets the outer 3 to 4 Å of each crystal mix, which for a reactive metal can take up most or all of the contact, as that may be only 11 Å thick", "the search is short and can miss the lowest arrangement, and the barriers have no image lowering or band bending", "the k-mesh is shifted to leave out the zone's centre, so states at a band's very edge aren't sampled; a negative barrier means that the Fermi level lies in the band, and its size is rough", "VASP supplied the band edges' small steps from the k-mesh to the true extrema, and the spin–orbit shift", "the two mixed elements' chemical potentials differ as the energies of formation of InP and AlP do, or as nearly as the contact allows", "InAlP₂ is an ordered crystal, which stands for the alloy with equal parts"], "caution": "Some of these results are doubtful; see the notes after them.", "electron_barrier_eV": 0.92, "hole_barrier_eV": 1.32, "hse06_band_gap_eV": 2.23, "interface_energy_J_per_m2": 0.45, "interface_energy_with_no_reservoir_J_per_m2": 1.29, "values_are": "means over the cells", "cells_without_a_result": 0, "barrier_standard_error_eV": 0.18, "barrier_standard_error_is": "from the difference between a cell's two interfaces", "chemical_potentials_against_the_elements_eV": {"In": -0.36, "Al": -1.1, "P": -0.36, "Sc": -1.2, "Pd": -0.6, "Ga": -1.2}, "cells": [{"contact_face": "(100)", "contact_strains_percent": [0.1, 0.1], "area_angstrom2": 80.5, "formula": "Al20Ga13In20P45Pd31Sc17", "electron_barrier_eV": 0.92, "hole_barrier_eV": 1.32, "interface_energy_J_per_m2": 0.45, "rough_electron_barriers_at_the_semiconductors_upper_and_lower_faces_from_the_field_in_its_middle_eV": [1.09, 0.74], "k_mesh": [4, 4, 1], "largest_force_eV_per_angstrom": 0.089, "relaxation_settled": true, "thickest_mixed_layer_angstrom": 3.0, "contact_atoms": 61, "contact_atoms_over_3.6_angstrom_from_the_semiconductors": 31, "structure_from_the_learned_potential": {"lattice_angstrom": [[4.012, 8.024, 0.0], [-8.024, 4.012, 0.0], [0.755, -3.383, 36.397]], "species": ["Ga", "Ga", "Ga", "Ga", "Sc", "Sc", "Sc", "Sc", "Pd", "Pd", "Pd", "Pd", "Pd", "Pd", "Pd", "Sc", "P", "P", "Sc", "Ga", "Sc", "Pd", "Pd", "P", "P", "P", "Sc", "In", "In", "In", "In", "In", "P", "P", "P", "P", "P", "Al", "Al", "Al", "Al", "Al", "P", "P", "P", "P", "P", "In", "In", "In", "In", "In", "P", "P", "P", "P", "P", "Al", "Al", "Al", "Al", "Al", "P", "P", "P", "P", "P", "In", "In", "In", "In", "In", "P", "P", "P", "P", "P", "Al", "Al", "Al", "Al", "Al", "P", "P", "P", "P", "P", "In", "In", "In", "In", "In", "P", "P", "P", "P", "P", "Al", "Al", "Al", "Al", "Al", "Sc", "P", "P", "P", "P", "P", "Pd", "Pd", "Pd", "Pd", "Pd", "Pd", "Sc", "Sc", "Sc", "Ga", "Sc", "Ga", "Ga", "Ga", "Pd", "Pd", "Pd", "Pd", "Pd", "Pd", "Pd", "Pd", "Sc", "Sc", "Sc", "Sc", "Ga", "Ga", "Ga", "Ga", "Pd", "Pd", "Pd", "Pd", "Pd", "Pd", "Pd", "Pd"], "cartesian_positions_angstrom": [[-3.985, 4.145, -15.995], [0.116, 2.206, -15.917], [2.151, 6.062, -15.886], [-1.824, 8.188, -15.853], [-2.808, 11.029, -15.9], [0.962, 9.389, -15.967], [-4.694, 7.108, -15.69], [-1.156, 5.004, -15.357], [3.096, 8.194, -14.772], [0.194, 7.169, -14.422], [-6.145, 5.122, -14.402], [-3.97, 9.31, -14.221], [1.335, 4.121, -14.158], [-3.002, 3.63, -13.729], [-2.556, 6.943, -13.577], [-1.274, 9.556, -13.188], [1.311, 9.212, -13.349], [-3.289, 11.436, -12.941], [-0.379, 2.259, -12.76], [-4.895, 6.504, -12.768], [2.183, 6.748, -12.602], [-0.764, 5.032, -12.445], [-5.148, 4.055, -11.85], [1.466, 4.318, -11.675], [-1.984, 7.93, -11.344], [-2.642, 3.836, -11.391], [-4.28, 8.151, -10.319], [-1.781, 10.28, -9.99], [-1.869, 5.815, -9.872], [-2.081, 1.669, -9.941], [-6.077, 5.516, -9.91], [1.853, 6.669, -9.701], [-3.954, 10.017, -8.412], [-0.028, 1.975, -8.364], [-4.023, 6.145, -8.384], [0.034, 10.006, -8.242], [-0.027, 6.003, -8.168], [-3.99, 4.052, -7.045], [0.026, 3.956, -6.991], [0.012, 0.002, -7.02], [-0.039, 8.036, -6.923], [-4.008, 8.062, -6.968], [-5.996, 4.015, -5.735], [2.015, 4.005, -5.694], [2.022, 8.011, -5.706], [-2.0, 4.019, -5.722], [-2.034, 8.032, -5.664], [-2.006, 10.03, -4.14], [-6.018, 6.018, -4.14], [2.006, 6.018, -4.14], [-2.006, 2.006, -4.14], [-2.006, 6.018, -4.14], [0.0, 10.03, -2.588], [-4.012, 6.018, -2.588], [-4.012, 10.03, -2.588], [0.0, 2.006, -2.588], [0.0, 6.018, -2.588], [-4.012, 4.012, -1.294], [-4.012, 8.024, -1.294], [0.0, 0.0, -1.294], [0.0, 4.012, -1.294], [0.0, 8.024, -1.294], [-6.018, 4.012, 0.0], [2.006, 4.012, 0.0], [2.006, 8.024, 0.0], [-2.006, 4.012, 0.0], [-2.006, 8.024, 0.0], [-2.006, 10.03, 1.552], [-6.018, 6.018, 1.552], [2.006, 6.018, 1.552], [-2.006, 2.006, 1.552], [-2.006, 6.018, 1.552], [0.0, 10.03, 3.104], [-4.012, 6.018, 3.104], [-4.012, 10.03, 3.104], [0.0, 2.006, 3.104], [0.0, 6.018, 3.104], [-4.012, 4.012, 4.398], [-4.012, 8.024, 4.398], [0.0, 0.0, 4.398], [0.0, 4.012, 4.398], [0.0, 8.024, 4.398], [-6.014, 4.0, 5.689], [2.001, 4.009, 5.675], [1.995, 8.002, 5.714], [-2.006, 4.011, 5.687], [-1.992, 8.021, 5.713], [-6.031, 6.018, 7.217], [-1.996, 2.008, 7.235], [-2.005, 6.005, 7.267], [1.986, 5.983, 7.269], [-2.007, 10.028, 7.266], [-0.007, 5.799, 8.784], [-4.046, 6.226, 8.763], [-3.992, 2.281, 8.765], [-4.014, 10.027, 8.794], [-0.003, 1.779, 8.797], [0.008, 3.731, 10.031], [-4.073, 4.297, 10.061], [-3.966, 8.131, 10.179], [-4.018, 11.888, 10.21], [0.179, 9.211, 10.809], [-0.058, 6.271, 11.282], [-2.035, 4.247, 11.361], [-1.884, 8.089, 11.406], [1.972, 4.517, 11.482], [-5.992, 3.982, 11.514], [2.088, 7.862, 11.708], [-5.506, 6.262, 12.017], [-2.214, 2.14, 12.378], [-2.605, 6.171, 12.695], [0.105, 3.689, 12.755], [-1.32, 9.962, 12.769], [-3.92, 8.614, 12.869], [0.171, 1.095, 13.366], [-3.969, 4.064, 13.42], [2.005, 5.927, 13.843], [-4.899, 6.788, 14.393], [-1.881, 7.917, 14.583], [0.831, 8.926, 14.309], [-1.065, 5.092, 14.447], [-3.094, 10.582, 14.469], [-1.574, 2.687, 15.226], [1.014, 3.801, 15.592], [-0.701, 10.621, 15.515], [-4.265, 8.811, 15.885], [-6.282, 4.917, 15.613], [3.033, 7.861, 15.708], [0.296, 6.819, 15.748], [-3.297, 5.28, 15.774], [0.918, 9.085, 17.187], [-3.017, 10.836, 17.341], [-0.993, 4.708, 17.311], [-5.179, 6.717, 17.418], [-2.254, 7.738, 17.434], [1.917, 5.775, 17.392], [-4.216, 3.824, 17.659], [-0.069, 1.81, 17.283], [-1.12, 9.832, 19.038], [2.917, 7.929, 18.818], [-2.978, 5.634, 18.89], [0.796, 3.5, 19.114], [-1.99, 2.738, 19.035], [-6.221, 4.775, 19.175], [-0.082, 7.002, 18.627], [-4.208, 8.844, 18.855]]}, "structure_relaxed_in_r2scan": {"lattice_angstrom": [[4.012, 8.024, 0.0], [-8.024, 4.012, 0.0], [0.754, -3.368, 36.39]], "species": ["Ga", "Ga", "Ga", "Ga", "Sc", "Sc", "Sc", "Sc", "Pd", "Pd", "Pd", "Pd", "Pd", "Pd", "Pd", "Sc", "P", "P", "Sc", "Ga", "Sc", "Pd", "Pd", "P", "P", "P", "Sc", "In", "In", "In", "In", "In", "P", "P", "P", "P", "P", "Al", "Al", "Al", "Al", "Al", "P", "P", "P", "P", "P", "In", "In", "In", "In", "In", "P", "P", "P", "P", "P", "Al", "Al", "Al", "Al", "Al", "P", "P", "P", "P", "P", "In", "In", "In", "In", "In", "P", "P", "P", "P", "P", "Al", "Al", "Al", "Al", "Al", "P", "P", "P", "P", "P", "In", "In", "In", "In", "In", "P", "P", "P", "P", "P", "Al", "Al", "Al", "Al", "Al", "Sc", "P", "P", "P", "P", "P", "Pd", "Pd", "Pd", "Pd", "Pd", "Pd", "Sc", "Sc", "Sc", "Ga", "Sc", "Ga", "Ga", "Ga", "Pd", "Pd", "Pd", "Pd", "Pd", "Pd", "Pd", "Pd", "Sc", "Sc", "Sc", "Sc", "Ga", "Ga", "Ga", "Ga", "Pd", "Pd", "Pd", "Pd", "Pd", "Pd", "Pd", "Pd"], "cartesian_positions_angstrom": [[-3.987, 4.188, -15.993], [0.141, 2.171, -15.938], [2.181, 6.026, -15.886], [-1.831, 8.168, -15.8], [-2.798, 10.98, -15.88], [0.948, 9.407, -15.998], [-4.693, 7.125, -15.68], [-1.153, 5.029, -15.326], [3.099, 8.156, -14.783], [0.217, 7.186, -14.406], [-6.168, 5.11, -14.375], [-3.963, 9.343, -14.069], [1.339, 4.149, -14.158], [-2.97, 3.68, -13.72], [-2.57, 6.935, -13.559], [-1.236, 9.553, -13.183], [1.336, 9.265, -13.392], [-3.303, 11.492, -12.91], [-0.376, 2.254, -12.761], [-4.912, 6.515, -12.761], [2.164, 6.825, -12.576], [-0.726, 5.048, -12.462], [-5.146, 4.027, -11.868], [1.467, 4.382, -11.709], [-1.942, 7.924, -11.321], [-2.568, 3.833, -11.388], [-4.275, 8.08, -10.364], [-1.814, 10.293, -9.971], [-1.881, 5.8, -9.854], [-2.078, 1.635, -9.958], [-6.091, 5.502, -9.923], [1.831, 6.629, -9.707], [-3.982, 9.992, -8.423], [-0.03, 1.972, -8.361], [-4.031, 6.128, -8.372], [0.036, 10.005, -8.252], [-0.035, 6.0, -8.151], [-3.992, 4.036, -7.037], [0.025, 3.944, -6.992], [-0.001, -0.004, -7.035], [-0.047, 8.039, -6.931], [-4.013, 8.051, -6.977], [-6.01, 4.012, -5.734], [2.015, 4.008, -5.69], [2.015, 8.012, -5.704], [-2.001, 4.016, -5.712], [-2.039, 8.034, -5.663], [-2.006, 10.03, -4.14], [-6.018, 6.018, -4.14], [2.006, 6.018, -4.14], [-2.006, 2.006, -4.14], [-2.006, 6.018, -4.14], [0.0, 10.03, -2.588], [-4.012, 6.018, -2.588], [-4.012, 10.03, -2.588], [0.0, 2.006, -2.588], [0.0, 6.018, -2.588], [-4.012, 4.012, -1.294], [-4.012, 8.024, -1.294], [0.0, 0.0, -1.294], [0.0, 4.012, -1.294], [0.0, 8.024, -1.294], [-6.018, 4.012, 0.0], [2.006, 4.012, 0.0], [2.006, 8.024, 0.0], [-2.006, 4.012, 0.0], [-2.006, 8.024, 0.0], [-2.006, 10.03, 1.552], [-6.018, 6.018, 1.552], [2.006, 6.018, 1.552], [-2.006, 2.006, 1.552], [-2.006, 6.018, 1.552], [0.0, 10.03, 3.104], [-4.012, 6.018, 3.104], [-4.012, 10.03, 3.104], [0.0, 2.006, 3.104], [0.0, 6.018, 3.104], [-4.012, 4.012, 4.398], [-4.012, 8.024, 4.398], [0.0, 0.0, 4.398], [0.0, 4.012, 4.398], [0.0, 8.024, 4.398], [-6.014, 4.0, 5.692], [2.002, 4.016, 5.673], [1.996, 8.005, 5.712], [-2.01, 4.011, 5.687], [-1.992, 8.025, 5.707], [-6.037, 6.023, 7.217], [-2.002, 2.007, 7.247], [-2.004, 6.009, 7.265], [1.995, 5.989, 7.276], [-1.996, 10.027, 7.276], [-0.006, 5.762, 8.774], [-4.048, 6.238, 8.756], [-3.989, 2.264, 8.788], [-4.005, 10.024, 8.804], [-0.005, 1.782, 8.795], [-0.004, 3.702, 10.064], [-4.076, 4.297, 10.025], [-3.967, 8.132, 10.194], [-4.029, 11.901, 10.201], [0.147, 9.219, 10.865], [-0.063, 6.277, 11.253], [-2.046, 4.266, 11.338], [-1.909, 8.061, 11.421], [1.973, 4.536, 11.477], [-5.988, 4.02, 11.471], [2.074, 7.865, 11.713], [-5.514, 6.282, 12.018], [-2.174, 2.145, 12.362], [-2.562, 6.154, 12.763], [0.109, 3.67, 12.733], [-1.403, 9.981, 12.762], [-3.932, 8.573, 12.873], [0.197, 1.051, 13.298], [-3.977, 4.045, 13.377], [2.052, 5.966, 13.794], [-4.88, 6.76, 14.408], [-1.865, 7.924, 14.636], [0.823, 8.959, 14.29], [-1.058, 5.055, 14.46], [-3.125, 10.574, 14.489], [-1.523, 2.653, 15.248], [1.021, 3.84, 15.596], [-0.722, 10.626, 15.51], [-4.264, 8.795, 15.897], [-6.319, 4.947, 15.594], [3.033, 7.876, 15.71], [0.333, 6.817, 15.68], [-3.293, 5.222, 15.739], [0.958, 9.106, 17.15], [-3.052, 10.854, 17.344], [-0.964, 4.727, 17.298], [-5.193, 6.698, 17.395], [-2.277, 7.789, 17.478], [1.913, 5.783, 17.363], [-4.226, 3.82, 17.661], [-0.057, 1.81, 17.323], [-1.119, 9.829, 19.016], [2.888, 7.939, 18.831], [-2.967, 5.645, 18.856], [0.83, 3.548, 19.112], [-1.973, 2.788, 19.027], [-6.245, 4.788, 19.192], [-0.067, 7.074, 18.573], [-4.262, 8.81, 18.856]]}}], "notes_on_the_results": {"notes": ["in cell 1 the two interfaces together are rich in the semiconductor's anions, as the search could choose among a face's endings and add atoms; a real contact with fewer to draw on could have another barrier", "in its cell the two crystals have mixed, so the interface isn't abrupt: the barrier there is that of the mixed layer found, and not of the contact's own crystal and face, and the interface energy includes the heat of that reaction, as far as this thin cell and short search let it go", "the search could add or remove atoms at the chemical potentials given, as if from a reservoir, and the interface energy includes what that gained; had the two crystals been their only source, with pure elements left over or the alloy's proportions shifted, the same cells would give 1.29 J/m², or less if those elements reacted in turn", "along (001) this ordered alloy is a stack of pure planes, and the search tried only three of each face's four endings, so which parent compound's layer meets the contact, and a surplus of up to a plane, may come from that limit or from only a slight preference"]}, "run_times": ["structure search with the learned potential PET-MAD (146 atoms): 771 s on 16 vCPUs (AMD EPYC).", "r²SCAN relaxation in our DFT code (146 atoms): 179 s on 16 vCPUs (Intel Xeon).", "r²SCAN single point in our DFT code (146 atoms): 1,599 s on 16 vCPUs (Intel Xeon)."]}